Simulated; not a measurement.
{"formula": "Ag3SbI2F6", "space_group": "C2/m", "property": "Bader charges", "method": {"name": "r²SCAN, with Bader's analysis of the density", "program": "our DFT code", "known_error": "In our tests on over 100 crystals, our DFT code's and VASP's mean charges of an element differed by 0.01 e in the median, and by about 0.3 e at most, in perchlorates, where our DFT code's match a calculation with all the electrons."}, "notes": ["Sites are numbered by element in the order of the structure's list, and are given only where an element's atoms differ by 0.05 e or more.", "A Bader charge is not an oxidation state: in a salt it's usually smaller, and in an alloy it also counts how the atoms share the space.", "Our own script averages the atoms' charges, and gives any maximum of the density on a bond between two like atoms of a non-metal or metalloid to those atoms.", "The values leave out spin–orbit coupling.", "The remaining notes are on the crystal's structure and ground state.", "r²SCAN puts Cu's and Ag's filled d levels too high, so such a compound's gap is typically 1 to 2 eV too narrow, and can close."], "structure": {"cell": {"a": 14.127, "b": 7.337, "c": 4.874, "beta": 92.77}, "sites": [["Ag", "2a", 0, 0, 0], ["Ag", "4f", 0.25, 0.25, 0.5], ["Sb", "2d", 0, 0.5, 0.5], ["I", "4i", 0.1893, 0, 0.1224], ["F", "4i", 0.3896, 0, 0.7076], ["F", "8j", 0.0561, 0.315, 0.7271]], "relaxed_in": "r²SCAN", "starting_structure": "a calculated one from the Alexandria database"}, "values": {"mean_charges_e": {"Ag": 0.5, "Sb": 3.38, "I": -0.24, "F": -0.73}, "charges_of_unlike_sites_e": {"Ag1": 0.54, "Ag2": 0.48}, "mean_basin_volumes_Å3": {"Ag": 23.4, "Sb": 8.3, "I": 39.5, "F": 15.7}}, "ground_state": {"method": "r²SCAN", "program": "our DFT code", "energy_above_hull_meV_per_atom": 0, "magnetic_order": "none"}, "run_times": {"this_property": ["Our DFT code, r²SCAN single point with Bader charges (12 atoms, 150 k-points): 36 s on 4 vCPUs (Intel Xeon)."]}}